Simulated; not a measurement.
{"formula": "PuSnBr6", "space_group": "C2/m", "property": "magnetic ground state among collinear orders", "method": {"name": "r²SCAN+rVV10", "program": "dft", "known_error": "On compounds of Ce, Yb and the actinides in our tests, it told rightly whether a magnet has a net moment or is an antiferromagnet in 29 of 41, and gave moments to 30 of 43 that have no magnetic order."}, "notes": ["The moments are spins alone, and a site's is that within a sphere whose radius is about 0.4 of its atom's shortest bond.", "A label such as Br1 counts that element's sites, in the structure's order.", "The values with spin–orbit coupling rest on a further run, with no atom moved and the spins started along c. All the others leave it out. A small change in an actinide's spin doesn't show that the coupling matters little.", "A partly filled 5f shell has several states in r²SCAN, and a calculation can end in one that is up to 0.1 eV per atom above the lowest, with another gap and another ranking of the magnetic orders.", "The moments on plutonium are the spins alone, without the orbital moment, which opposes the spin and is usually as large or larger. The real moments on plutonium, and their order, may be quite different, or they may vanish. With five 5f electrons plutonium's real moment is about 1 μB at most, and with six it is zero, so a larger spin here doesn't mean a larger real moment.", "r²SCAN puts the filled 5f levels of plutonium too high and the empty ones too low, so the real gap may be much wider than r²SCAN's, as it was by 1.5 to 2 eV in our tests of three dioxides.", "The ground state's band edges weren't searched for again with spin–orbit coupling, so its gap with that may be too wide. The ground state's two gaps alone don't show whether spin–orbit coupling has inverted the bands."], "caution": "Some of these results are doubtful; see the notes after them.", "structure": {"cell": {"a": 7.084, "b": 11.505, "c": 7.036, "beta": 106.21}, "sites": [["Pu", "2a", 0, 0, 0], ["Sn", "2d", 0, 0.5, 0.5], ["Br", "4i", 0.2563, 0, 0.7689], ["Br", "8j", 0.2329, 0.165, 0.2475]], "relaxed_in": "r²SCAN+rVV10", "starting_structure": "a calculated one from the Alexandria database"}, "values": {"magnetic_order": "antiferromagnetic", "kind_of_order_is_decided_in_this_method": false, "net_moment_μB_per_formula_unit": 0.0, "site_moments_μB": {"Pu": [4.19, -4.19], "Sn": [0.04, -0.04, 0.0], "Br1": [0.05, -0.05], "Br2": [0.04, -0.04]}, "with_spin_orbit": {"sizes_of_spin_moments_μB": {"Pu": 3.92}}, "without_it_on_the_same_k_points": {"sizes_of_spin_moments_μB": {"Pu": 4.19}}}, "ground_state": {"method": "r²SCAN+rVV10", "program": "dft", "energy_above_hull_meV_per_atom": 82}, "notes_on_the_results": {"notes": ["The lowest orders lie so close that the rougher and the final runs rank them differently, so the kind of order isn't decided.", "By their coarse meshes of k-points, the list's energies can be several meV off.", "Spins are parallel out to 6.76 Å, and opposed in half of the Pu–Pu pairs at 7.04 Å and in none at 7.08 Å. The spins form (001) layers 6.8 Å apart, two up and two down. With its spins parallel, the net moment is 4.00 μB per formula unit, which counts the spin outside the spheres too.", "This is the lowest state found from 11 collinear starts. The list's distances and energies, per Pu, are from rougher runs with fewer k-points, on the structure relaxed from parallel spins. With the two compared states relaxed and with the full k-points, this state lies 1.2 meV per Pu below parallel spins. The list leaves out further states, from +21 up."]}}